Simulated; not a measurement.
{"material": "amorphous Ti₀.₇Si₀.₃O₂ on GaN", "family": "amorphous insulators on GaN and silicon carbide", "design": {"channel": "GaN", "host": "Ti", "guest": "Si", "share": 0.3, "nitrogen": 0}, "what": "one periodic stack of amorphous Ti₀.₇Si₀.₃O₂ and GaN(0001), with two interfaces", "formula": "Ga120Ti26H18N120O83Si11", "method": "Quenched from the melt with the learned potential PET-MAD, and partly relaxed in r²SCAN with the channel's inner planes held. The barriers use this stack's line-up, HSE06 edges for the channel, and dielectric-dependent PBE0 edges for the vibrating glass. The channel is two mirrored halves, whose backs are capped with hydrogen and face each other across a gap.", "check_against_measurements": {"summary": "Barriers for holes were compared with 18 photoemission values from three groups, mostly of simple oxides on GaN. A change of insulator within one group's values was 0.63 eV off, against 1.03 eV for predicting no change, but among the metal oxides alone it was hardly better than predicting no change. Barriers for electrons failed the same check (1.6 eV off, no better than no change), and oxynitrides, the interface's own dipole and the other properties are unchecked.", "properties": {"barrier for holes": {"bar": "missed, with an error in a change of 0.63 eV, where 0.5 was allowed and predicting no change gives 1.03", "least_change_taken_as_resolved": "0.65 eV"}}, "failed": {"barrier for electrons": "an error in a change of 1.63 eV, against a bar of 0.50 and 1.60 for predicting no change"}}, "known_limit": "Against 12 measured cases on GaN and SiC, ten of this method's conduction edges were within about 0.8 eV, as often high as low. MgO's was about 3 eV too low, and that of an oxide of Al and Ti 1.5 eV too high. So a change in the barrier for electrons between insulators was no better than predicting none.", "caveats": ["By our own rule, a cell is partly crystallised if its cations' strongest Bragg peak is over half a perfect crystal's. Glassy ones have 0.15 to 0.4 of it, and some lie between.", "The hybrid's gaps of these glasses can miss those of real films by about 2 eV either way. Silica's is 9.9 eV against a measured 8.9 (Afanas'ev and Stesmans, 2000), and MgO's barriers on GaN are 2.3 eV for holes and 0.1 for electrons, against a measured 1.2 and 2.8 (Supardan and colleagues, 2019)."], "against_photoemission": "This very pair wasn't compared. In the check's TiO₂ on GaN, the insulator's conduction edge over the channel's valence edge is 0.53 eV above one group's measured value, and the barrier for holes is 0.34 eV above one group's measured value. This design may miss by another amount.", "quench_ps": 13.8, "partly_crystallised": false, "strongest_bragg_peak_of_the_cations": 0.209, "barriers_ev": {"electrons": 1.252, "holes": 1.496}, "r2scan_gap_at_one_k_point_ev": 2.359, "largest_force_left_ev_angstrom": 0.064, "structure_from_learned_potential": {"lattice_angstrom": [[9.567, 5.524, 0.0], [-9.567, 5.524, 0.0], [0.0, 0.0, 45.874]], "sites_fractional": [["Ga", 0.0007, 0.4986, 0.6096], ["Ga", 0.1702, 0.8419, 0.6113], ["Ga", 0.0022, 0.0044, 0.6102], ["Ga", 0.167, 0.3331, 0.6119], ["Ga", 0.3353, 0.672, 0.6109], ["Ga", 0.3379, 0.1707, 0.6089], ["Ga", 0.5102, 0.5042, 0.6131], ["Ga", 0.6616, 0.8304, 0.6137], ["Ga", 0.4997, 0.001, 0.609], ["Ga", 0.6707, 0.3365, 0.6108], ["Ga", 0.8408, 0.6716, 0.6116], ["Ga", 0.826, 0.1642, 0.6123], ["N", 0.1674, 0.671, 0.598], ["N", 0.3336, 0.002, 0.5957], ["N", 0.1713, 0.1714, 0.5966], ["N", 0.3384, 0.5028, 0.5998], ["N", 0.5008, 0.8341, 0.5967], ["N", 0.5058, 0.3387, 0.597], ["N", 0.6731, 0.6711, 0.5983], ["N", 0.8286, 0.998, 0.599], ["N", 0.6647, 0.1693, 0.5964], ["N", 0.8361, 0.5024, 0.5973], ["N", 0.0034, 0.8389, 0.5969], ["N", 0.9975, 0.3279, 0.5974], ["Ga", 0.1671, 0.6678, 0.5551], ["Ga", 0.3329, 0.9998, 0.5541], ["Ga", 0.1672, 0.1673, 0.5546], ["Ga", 0.3343, 0.5, 0.5559], ["Ga", 0.5006, 0.8332, 0.5547], ["Ga", 0.5013, 0.3345, 0.5548], ["Ga", 0.6678, 0.6676, 0.5557], ["Ga", 0.8318, 0.9993, 0.5558], ["Ga", 0.6667, 0.1673, 0.5545], ["Ga", 0.8335, 0.5004, 0.5548], ["Ga", 0.0006, 0.8341, 0.5548], ["Ga", 0.9994, 0.3316, 0.555], ["N", 0.0, 0.5, 0.5411], ["N", 0.1667, 0.8333, 0.5411], ["N", 0.0, 0.0, 0.5411], ["N", 0.1667, 0.3333, 0.5411], ["N", 0.3333, 0.6667, 0.5411], ["N", 0.3333, 0.1667, 0.5411], ["N", 0.5, 0.5, 0.5411], ["N", 0.6667, 0.8333, 0.5411], ["N", 0.5, 0.0, 0.5411], ["N", 0.6667, 0.3333, 0.5411], ["N", 0.8333, 0.6667, 0.5411], ["N", 0.8333, 0.1667, 0.5411], ["Ga", 0.0, 0.5, 0.4984], ["Ga", 0.1667, 0.8333, 0.4984], ["Ga", 0.0, 0.0, 0.4984], ["Ga", 0.1667, 0.3333, 0.4984], ["Ga", 0.3333, 0.6667, 0.4984], ["Ga", 0.3333, 0.1667, 0.4984], ["Ga", 0.5, 0.5, 0.4984], ["Ga", 0.6667, 0.8333, 0.4984], ["Ga", 0.5, 0.0, 0.4984], ["Ga", 0.6667, 0.3333, 0.4984], ["Ga", 0.8333, 0.6667, 0.4984], ["Ga", 0.8333, 0.1667, 0.4984], ["N", 0.1667, 0.6667, 0.4844], ["N", 0.3333, 1.0, 0.4844], ["N", 0.1667, 0.1667, 0.4844], ["N", 0.3333, 0.5, 0.4844], ["N", 0.5, 0.8333, 0.4844], ["N", 0.5, 0.3333, 0.4844], ["N", 0.6667, 0.6667, 0.4844], ["N", 0.8333, 1.0, 0.4844], ["N", 0.6667, 0.1667, 0.4844], ["N", 0.8333, 0.5, 0.4844], ["N", 0.0, 0.8333, 0.4844], ["N", 1.0, 0.3333, 0.4844], ["Ga", 0.1667, 0.6667, 0.4418], ["Ga", 0.3333, 1.0, 0.4418], ["Ga", 0.1667, 0.1667, 0.4418], ["Ga", 0.3333, 0.5, 0.4418], ["Ga", 0.5, 0.8333, 0.4418], ["Ga", 0.5, 0.3333, 0.4418], ["Ga", 0.6667, 0.6667, 0.4418], ["Ga", 0.8333, 1.0, 0.4418], ["Ga", 0.6667, 0.1667, 0.4418], ["Ga", 0.8333, 0.5, 0.4418], ["Ga", 0.0, 0.8333, 0.4418], ["Ga", 1.0, 0.3333, 0.4418], ["N", 0.0, 0.5, 0.4278], ["N", 0.1667, 0.8333, 0.4278], ["N", 0.0, 0.0, 0.4278], ["N", 0.1667, 0.3333, 0.4278], ["N", 0.3333, 0.6667, 0.4278], ["N", 0.3333, 0.1667, 0.4278], ["N", 0.5, 0.5, 0.4278], ["N", 0.6667, 0.8333, 0.4278], ["N", 0.5, 0.0, 0.4278], ["N", 0.6667, 0.3333, 0.4278], ["N", 0.8333, 0.6667, 0.4278], ["N", 0.8333, 0.1667, 0.4278], ["Ga", 0.0, 0.5, 0.3852], ["Ga", 0.1667, 0.8333, 0.3852], ["Ga", 0.0, 0.0, 0.3852], ["Ga", 0.1667, 0.3333, 0.3852], ["Ga", 0.3333, 0.6667, 0.3852], ["Ga", 0.3333, 0.1667, 0.3852], ["Ga", 0.5, 0.5, 0.3852], ["Ga", 0.6667, 0.8333, 0.3852], ["Ga", 0.5, 0.0, 0.3852], ["Ga", 0.6667, 0.3333, 0.3852], ["Ga", 0.8333, 0.6667, 0.3852], ["Ga", 0.8333, 0.1667, 0.3852], ["N", 0.1667, 0.6667, 0.3712], ["N", 0.3333, 1.0, 0.3712], ["N", 0.1667, 0.1667, 0.3712], ["N", 0.3333, 0.5, 0.3712], ["N", 0.5, 0.8333, 0.3712], ["N", 0.5, 0.3333, 0.3712], ["N", 0.6667, 0.6667, 0.3712], ["N", 0.8333, 1.0, 0.3712], ["N", 0.6667, 0.1667, 0.3712], ["N", 0.8333, 0.5, 0.3712], ["N", 0.0, 0.8333, 0.3712], ["N", 1.0, 0.3333, 0.3712], ["H", 0.3333, 1.0, 0.349], ["H", 0.1667, 0.1667, 0.349], ["H", 0.3333, 0.5, 0.349], ["H", 0.5, 0.8333, 0.349], ["H", 0.6667, 0.6667, 0.349], ["H", 0.6667, 0.1667, 0.349], ["H", 0.8333, 0.5, 0.349], ["H", 0.0, 0.8333, 0.349], ["H", 1.0, 0.3333, 0.349], ["Ga", 0.9981, 0.4976, 0.0022], ["Ga", 0.1654, 0.8331, 0.9998], ["Ga", 0.9948, 0.9981, 0.0007], ["Ga", 0.1638, 0.3342, 0.9986], ["Ga", 0.3356, 0.6697, 0.0033], ["Ga", 0.3339, 0.1667, 0.9998], ["Ga", 0.4925, 0.4921, 0.9998], ["Ga", 0.6677, 0.8354, 0.0005], ["Ga", 0.5009, 0.9986, 0.0016], ["Ga", 0.6612, 0.327, 0.9994], ["Ga", 0.8324, 0.6627, 0.9963], ["Ga", 0.8315, 0.1651, 0.0007], ["N", 0.1668, 0.6688, 0.0148], ["N", 0.331, 0.9973, 0.0143], ["N", 0.1654, 0.1673, 0.0127], ["N", 0.3306, 0.499, 0.0147], ["N", 0.503, 0.8337, 0.0153], ["N", 0.498, 0.3307, 0.0148], ["N", 0.6647, 0.6633, 0.0111], ["N", 0.8305, 0.9978, 0.0157], ["N", 0.6665, 0.1653, 0.015], ["N", 0.8283, 0.4967, 0.013], ["N", 0.9963, 0.8296, 0.0131], ["N", 0.9977, 0.3314, 0.0147], ["Ga", 0.1667, 0.6676, 0.0571], ["Ga", 0.3328, 0.9995, 0.0566], ["Ga", 0.1668, 0.1672, 0.0558], ["Ga", 0.3328, 0.4989, 0.0568], ["Ga", 0.5011, 0.834, 0.0574], ["Ga", 0.5, 0.3327, 0.0566], ["Ga", 0.6668, 0.666, 0.0554], ["Ga", 0.833, 0.9999, 0.0572], ["Ga", 0.6673, 0.1671, 0.0568], ["Ga", 0.8318, 0.4995, 0.0559], ["Ga", 0.9992, 0.8324, 0.0559], ["Ga", 0.9999, 0.3326, 0.0567], ["N", 0.0, 0.5, 0.0706], ["N", 0.1667, 0.8333, 0.0706], ["N", 0.0, 0.0, 0.0706], ["N", 0.1667, 0.3333, 0.0706], ["N", 0.3333, 0.6667, 0.0706], ["N", 0.3333, 0.1667, 0.0706], ["N", 0.5, 0.5, 0.0706], ["N", 0.6667, 0.8333, 0.0706], ["N", 0.5, 0.0, 0.0706], ["N", 0.6667, 0.3333, 0.0706], ["N", 0.8333, 0.6667, 0.0706], ["N", 0.8333, 0.1667, 0.0706], ["Ga", 0.0, 0.5, 0.1132], ["Ga", 0.1667, 0.8333, 0.1132], ["Ga", 0.0, 0.0, 0.1132], ["Ga", 0.1667, 0.3333, 0.1132], ["Ga", 0.3333, 0.6667, 0.1132], ["Ga", 0.3333, 0.1667, 0.1132], ["Ga", 0.5, 0.5, 0.1132], ["Ga", 0.6667, 0.8333, 0.1132], ["Ga", 0.5, 0.0, 0.1132], ["Ga", 0.6667, 0.3333, 0.1132], ["Ga", 0.8333, 0.6667, 0.1132], ["Ga", 0.8333, 0.1667, 0.1132], ["N", 0.1667, 0.6667, 0.1272], ["N", 0.3333, 1.0, 0.1272], ["N", 0.1667, 0.1667, 0.1272], ["N", 0.3333, 0.5, 0.1272], ["N", 0.5, 0.8333, 0.1272], ["N", 0.5, 0.3333, 0.1272], ["N", 0.6667, 0.6667, 0.1272], ["N", 0.8333, 1.0, 0.1272], ["N", 0.6667, 0.1667, 0.1272], ["N", 0.8333, 0.5, 0.1272], ["N", 0.0, 0.8333, 0.1272], ["N", 1.0, 0.3333, 0.1272], ["Ga", 0.1667, 0.6667, 0.1698], ["Ga", 0.3333, 1.0, 0.1698], ["Ga", 0.1667, 0.1667, 0.1698], ["Ga", 0.3333, 0.5, 0.1698], ["Ga", 0.5, 0.8333, 0.1698], ["Ga", 0.5, 0.3333, 0.1698], ["Ga", 0.6667, 0.6667, 0.1698], ["Ga", 0.8333, 1.0, 0.1698], ["Ga", 0.6667, 0.1667, 0.1698], ["Ga", 0.8333, 0.5, 0.1698], ["Ga", 0.0, 0.8333, 0.1698], ["Ga", 1.0, 0.3333, 0.1698], ["N", 0.0, 0.5, 0.1838], ["N", 0.1667, 0.8333, 0.1838], ["N", 0.0, 0.0, 0.1838], ["N", 0.1667, 0.3333, 0.1838], ["N", 0.3333, 0.6667, 0.1838], ["N", 0.3333, 0.1667, 0.1838], ["N", 0.5, 0.5, 0.1838], ["N", 0.6667, 0.8333, 0.1838], ["N", 0.5, 0.0, 0.1838], ["N", 0.6667, 0.3333, 0.1838], ["N", 0.8333, 0.6667, 0.1838], ["N", 0.8333, 0.1667, 0.1838], ["Ga", 0.0, 0.5, 0.2265], ["Ga", 0.1667, 0.8333, 0.2265], ["Ga", 0.0, 0.0, 0.2265], ["Ga", 0.1667, 0.3333, 0.2265], ["Ga", 0.3333, 0.6667, 0.2265], ["Ga", 0.3333, 0.1667, 0.2265], ["Ga", 0.5, 0.5, 0.2265], ["Ga", 0.6667, 0.8333, 0.2265], ["Ga", 0.5, 0.0, 0.2265], ["Ga", 0.6667, 0.3333, 0.2265], ["Ga", 0.8333, 0.6667, 0.2265], ["Ga", 0.8333, 0.1667, 0.2265], ["N", 0.1667, 0.6667, 0.2404], ["N", 0.3333, 1.0, 0.2404], ["N", 0.1667, 0.1667, 0.2404], ["N", 0.3333, 0.5, 0.2404], ["N", 0.5, 0.8333, 0.2404], ["N", 0.5, 0.3333, 0.2404], ["N", 0.6667, 0.6667, 0.2404], ["N", 0.8333, 1.0, 0.2404], ["N", 0.6667, 0.1667, 0.2404], ["N", 0.8333, 0.5, 0.2404], ["N", 0.0, 0.8333, 0.2404], ["N", 1.0, 0.3333, 0.2404], ["H", 0.3333, 1.0, 0.2626], ["H", 0.1667, 0.1667, 0.2626], ["H", 0.3333, 0.5, 0.2626], ["H", 0.5, 0.8333, 0.2626], ["H", 0.6667, 0.6667, 0.2626], ["H", 0.6667, 0.1667, 0.2626], ["H", 0.8333, 0.5, 0.2626], ["H", 0.0, 0.8333, 0.2626], ["H", 1.0, 0.3333, 0.2626], ["O", 0.3924, 0.3451, 0.9079], ["Ti", 0.508, 0.7531, 0.934], ["O", 0.6771, 0.3276, 0.7436], ["O", 0.9534, 0.2136, 0.7447], ["O", 0.7115, 0.3505, 0.6524], ["O", 0.126, 0.0677, 0.7457], ["O", 0.5809, 0.6125, 0.7415], ["O", 0.4341, 0.4283, 0.9628], ["O", 0.3687, 0.6035, 0.8206], ["O", 0.5045, 0.1083, 0.8044], ["O", 0.8135, 0.5989, 0.831], ["O", 0.9436, 0.6653, 0.9047], ["Ti", 0.5619, 0.9969, 0.8741], ["Ti", 0.1987, 0.5307, 0.943], ["O", 0.6766, 0.8652, 0.9586], ["O", 0.2731, 0.0606, 0.8162], ["O", 0.8314, 0.1419, 0.9616], ["O", 0.1444, 0.6139, 0.916], ["Si", 0.0845, 0.168, 0.6693], ["Ti", 0.9787, 0.0723, 0.7616], ["O", 0.5908, 0.6293, 0.9282], ["Ti", 0.1573, 0.5363, 0.7472], ["O", 0.8339, 0.9036, 0.7509], ["Ti", 0.811, 0.5096, 0.74], ["O", 0.4953, 0.9859, 0.9617], ["O", 0.9589, 0.1551, 0.6896], ["Ti", 0.1108, 0.0703, 0.8367], ["Ti", 0.4283, 0.4903, 0.7235], ["Si", 0.7208, 0.2267, 0.6721], ["O", 0.7479, 0.8409, 0.8056], ["Ti", 0.7991, 0.9977, 0.8248], ["O", 0.1178, 0.6252, 0.8426], ["Si", 0.1671, 0.0357, 0.7139], ["O", 0.3067, 0.8372, 0.8029], ["O", 0.1885, 0.8818, 0.6524], ["O", 0.3159, 0.0374, 0.7098], ["O", 0.5579, 0.8213, 0.763], ["O", 0.0303, 0.5265, 0.963], ["O", 0.4975, 0.8459, 0.6986], ["Ti", 0.4229, 0.2339, 0.7969], ["O", 0.8465, 0.6458, 0.956], ["O", 0.8402, 0.0111, 0.9129], ["O", 0.672, 0.1815, 0.8524], ["O", 0.5152, 0.8564, 0.9054], ["Si", 0.4739, 0.732, 0.6733], ["O", 0.3402, 0.0117, 0.9144], ["O", 0.6716, 0.4502, 0.9074], ["O", 0.3773, 0.1753, 0.6482], ["O", 0.4053, 0.9571, 0.8534], ["O", 0.0427, 0.8834, 0.7033], ["Ti", 0.7056, 0.2291, 0.8145], ["Si", 0.3891, 0.3228, 0.8726], ["O", 0.8501, 0.4208, 0.875], ["Ti", 0.238, 0.6541, 0.8139], ["O", 0.3288, 0.6763, 0.6524], ["O", 0.4684, 0.978, 0.6483], ["Si", 0.3669, 0.9812, 0.8206], ["Ti", 0.9262, 0.5304, 0.8443], ["O", 0.5711, 0.5019, 0.6511], ["O", 0.138, 0.533, 0.7861], ["O", 0.192, 0.1634, 0.6926], ["Ti", 0.1578, 0.5379, 0.6743], ["Ti", 0.3768, 0.0416, 0.6685], ["O", 0.6529, 0.9383, 0.8522], ["Ti", 0.202, 0.9967, 0.9346], ["O", 0.8247, 0.2833, 0.7001], ["Ti", 0.9263, 0.9441, 0.8866], ["O", 0.2783, 0.718, 0.741], ["Si", 0.7082, 0.5384, 0.8038], ["Si", 0.9534, 0.2645, 0.7116], ["O", 0.9372, 0.0614, 0.854], ["Ti", 0.6652, 0.311, 0.884], ["Ti", 0.5014, 0.1234, 0.941], ["O", 0.7634, 0.1422, 0.6504], ["O", 0.6033, 0.7808, 0.6518], ["O", 0.4886, 0.3643, 0.7072], ["O", 0.9563, 0.9844, 0.9618], ["O", 0.5102, 0.0392, 0.744], ["O", 0.5678, 0.1761, 0.6888], ["O", 0.0062, 0.0758, 0.8007], ["O", 0.9006, 0.6846, 0.6496], ["O", 0.3543, 0.5537, 0.9201], ["O", 0.143, 0.8294, 0.9578], ["Ti", 0.6263, 0.4326, 0.6789], ["O", 0.3527, 0.6873, 0.9626], ["O", 0.029, 0.4756, 0.6482], ["Ti", 0.4591, 0.8584, 0.7371], ["O", 0.3292, 0.1305, 0.9603], ["O", 0.0209, 0.0326, 0.649], ["O", 0.5041, 0.2783, 0.864], ["O", 0.6168, 0.2776, 0.9613], ["O", 0.095, 0.4191, 0.7078], ["O", 0.7672, 0.1156, 0.802], ["Ti", 0.7702, 0.6324, 0.9169], ["Ti", 0.0359, 0.7613, 0.6758], ["O", 0.5851, 0.581, 0.8057], ["O", 0.7782, 0.5492, 0.7021], ["O", 0.7918, 0.766, 0.8898], ["O", 0.1519, 0.3664, 0.9598], ["O", 0.2354, 0.2105, 0.8614], ["O", 0.1181, 0.6627, 0.6895], ["O", 0.1622, 0.3191, 0.6523], ["O", 0.9748, 0.5222, 0.7428], ["O", 0.0496, 0.9175, 0.8548], ["O", 0.7826, 0.6039, 0.7726], ["Si", 0.443, 0.4756, 0.9297], ["O", 0.4045, 0.2212, 0.7591], ["Ti", 0.0314, 0.659, 0.9367], ["Ti", 0.5085, 0.191, 0.7306], ["Ti", 0.6825, 0.7634, 0.7688], ["O", 0.4086, 0.5832, 0.6916], ["O", 0.0757, 0.9944, 0.91], ["O", 0.2847, 0.4657, 0.746], ["O", 0.8691, 0.3967, 0.8166], ["Si", 0.4335, 0.5032, 0.8229], ["O", 0.6128, 0.15, 0.9058], ["Si", 0.8352, 0.0105, 0.9476], ["O", 0.4444, 0.4753, 0.8572], ["O", 0.3547, 0.349, 0.8072], ["O", 0.6216, 0.3656, 0.8035]]}, "structure_after_r2scan": {"lattice_angstrom": [[9.567, 5.524, 0.0], [-9.567, 5.524, 0.0], [0.0, 0.0, 45.874]], "sites_fractional": [["Ga", 0.0008, 0.4981, 0.6097], ["Ga", 0.1681, 0.8387, 0.6128], ["Ga", 0.0014, 0.0028, 0.6106], ["Ga", 0.1659, 0.3303, 0.6119], ["Ga", 0.3367, 0.6694, 0.6122], ["Ga", 0.3369, 0.1668, 0.6094], ["Ga", 0.5088, 0.5027, 0.6117], ["Ga", 0.6633, 0.831, 0.6128], ["Ga", 0.4969, 0.9969, 0.6092], ["Ga", 0.669, 0.3348, 0.6116], ["Ga", 0.8368, 0.6697, 0.6127], ["Ga", 0.8259, 0.1639, 0.6122], ["N", 0.1696, 0.6698, 0.5987], ["N", 0.3307, 0.9979, 0.5958], ["N", 0.1707, 0.1688, 0.5968], ["N", 0.3365, 0.5004, 0.5996], ["N", 0.4996, 0.8309, 0.5968], ["N", 0.5042, 0.3351, 0.5972], ["N", 0.6723, 0.6708, 0.5976], ["N", 0.8295, 0.9989, 0.5986], ["N", 0.6625, 0.1674, 0.5969], ["N", 0.8347, 0.5013, 0.5979], ["N", 0.001, 0.835, 0.5979], ["N", 0.9974, 0.3283, 0.5976], ["Ga", 0.1679, 0.6683, 0.5555], ["Ga", 0.3324, 0.9992, 0.5543], ["Ga", 0.1673, 0.1671, 0.5547], ["Ga", 0.334, 0.5, 0.5559], ["Ga", 0.5002, 0.8326, 0.5548], ["Ga", 0.5009, 0.3337, 0.5548], ["Ga", 0.6681, 0.6679, 0.5553], ["Ga", 0.8321, 0.9995, 0.5557], ["Ga", 0.6662, 0.1672, 0.5547], ["Ga", 0.833, 0.5004, 0.5551], ["Ga", 0.0002, 0.8333, 0.5554], ["Ga", 0.9993, 0.3318, 0.5551], ["N", 0.0, 0.5, 0.5411], ["N", 0.1667, 0.8333, 0.5411], ["N", 0.0, 0.0, 0.5411], ["N", 0.1667, 0.3333, 0.5411], ["N", 0.3333, 0.6667, 0.5411], ["N", 0.3333, 0.1667, 0.5411], ["N", 0.5, 0.5, 0.5411], ["N", 0.6667, 0.8333, 0.5411], ["N", 0.5, 0.0, 0.5411], ["N", 0.6667, 0.3333, 0.5411], ["N", 0.8333, 0.6667, 0.5411], ["N", 0.8333, 0.1667, 0.5411], ["Ga", 0.0, 0.5, 0.4984], ["Ga", 0.1667, 0.8333, 0.4984], ["Ga", 0.0, 0.0, 0.4984], ["Ga", 0.1667, 0.3333, 0.4984], ["Ga", 0.3333, 0.6667, 0.4984], ["Ga", 0.3333, 0.1667, 0.4984], ["Ga", 0.5, 0.5, 0.4984], ["Ga", 0.6667, 0.8333, 0.4984], ["Ga", 0.5, 0.0, 0.4984], ["Ga", 0.6667, 0.3333, 0.4984], ["Ga", 0.8333, 0.6667, 0.4984], ["Ga", 0.8333, 0.1667, 0.4984], ["N", 0.1667, 0.6667, 0.4844], ["N", 0.3333, 1.0, 0.4844], ["N", 0.1667, 0.1667, 0.4844], ["N", 0.3333, 0.5, 0.4844], ["N", 0.5, 0.8333, 0.4844], ["N", 0.5, 0.3333, 0.4844], ["N", 0.6667, 0.6667, 0.4844], ["N", 0.8333, 1.0, 0.4844], ["N", 0.6667, 0.1667, 0.4844], ["N", 0.8333, 0.5, 0.4844], ["N", 0.0, 0.8333, 0.4844], ["N", 1.0, 0.3333, 0.4844], ["Ga", 0.1667, 0.6667, 0.4418], ["Ga", 0.3333, 1.0, 0.4418], ["Ga", 0.1667, 0.1667, 0.4418], ["Ga", 0.3333, 0.5, 0.4418], ["Ga", 0.5, 0.8333, 0.4418], ["Ga", 0.5, 0.3333, 0.4418], ["Ga", 0.6667, 0.6667, 0.4418], ["Ga", 0.8333, 1.0, 0.4418], ["Ga", 0.6667, 0.1667, 0.4418], ["Ga", 0.8333, 0.5, 0.4418], ["Ga", 0.0, 0.8333, 0.4418], ["Ga", 1.0, 0.3333, 0.4418], ["N", 0.0, 0.5, 0.4278], ["N", 0.1667, 0.8333, 0.4278], ["N", 0.0, 0.0, 0.4278], ["N", 0.1667, 0.3333, 0.4278], ["N", 0.3333, 0.6667, 0.4278], ["N", 0.3333, 0.1667, 0.4278], ["N", 0.5, 0.5, 0.4278], ["N", 0.6667, 0.8333, 0.4278], ["N", 0.5, 0.0, 0.4278], ["N", 0.6667, 0.3333, 0.4278], ["N", 0.8333, 0.6667, 0.4278], ["N", 0.8333, 0.1667, 0.4278], ["Ga", 0.0, 0.5, 0.3852], ["Ga", 0.1667, 0.8333, 0.3852], ["Ga", 0.0, 0.0, 0.3852], ["Ga", 0.1667, 0.3333, 0.3852], ["Ga", 0.3333, 0.6667, 0.3852], ["Ga", 0.3333, 0.1667, 0.3852], ["Ga", 0.5, 0.5, 0.3852], ["Ga", 0.6667, 0.8333, 0.3852], ["Ga", 0.5, 0.0, 0.3852], ["Ga", 0.6667, 0.3333, 0.3852], ["Ga", 0.8333, 0.6667, 0.3852], ["Ga", 0.8333, 0.1667, 0.3852], ["N", 0.1667, 0.6667, 0.3712], ["N", 0.3333, 1.0, 0.3712], ["N", 0.1667, 0.1667, 0.3712], ["N", 0.3333, 0.5, 0.3712], ["N", 0.5, 0.8333, 0.3712], ["N", 0.5, 0.3333, 0.3712], ["N", 0.6667, 0.6667, 0.3712], ["N", 0.8333, 1.0, 0.3712], ["N", 0.6667, 0.1667, 0.3712], ["N", 0.8333, 0.5, 0.3712], ["N", 0.0, 0.8333, 0.3712], ["N", 1.0, 0.3333, 0.3712], ["H", 0.3333, 1.0, 0.349], ["H", 0.1667, 0.1667, 0.349], ["H", 0.3333, 0.5, 0.349], ["H", 0.5, 0.8333, 0.349], ["H", 0.6667, 0.6667, 0.349], ["H", 0.6667, 0.1667, 0.349], ["H", 0.8333, 0.5, 0.349], ["H", 0.0, 0.8333, 0.349], ["H", 1.0, 0.3333, 0.349], ["Ga", 0.0001, 0.4992, 0.0017], ["Ga", 0.1672, 0.8354, 0.9998], ["Ga", 0.9948, 0.9987, 0.0006], ["Ga", 0.165, 0.3353, 0.9988], ["Ga", 0.3372, 0.6707, 0.0031], ["Ga", 0.3348, 0.1679, 0.0001], ["Ga", 0.4944, 0.4938, 0.9999], ["Ga", 0.6687, 0.8366, 0.0005], ["Ga", 0.502, 0.0007, 0.0015], ["Ga", 0.6628, 0.3291, 0.9993], ["Ga", 0.8345, 0.6646, 0.9961], ["Ga", 0.8324, 0.1665, 0.0009], ["N", 0.1685, 0.6706, 0.0145], ["N", 0.3325, 0.9991, 0.0143], ["N", 0.1659, 0.1676, 0.0126], ["N", 0.3322, 0.5003, 0.0146], ["N", 0.504, 0.8354, 0.015], ["N", 0.4991, 0.332, 0.0147], ["N", 0.6666, 0.6651, 0.0111], ["N", 0.831, 0.999, 0.0157], ["N", 0.6673, 0.1671, 0.0149], ["N", 0.8307, 0.4987, 0.0127], ["N", 0.9979, 0.831, 0.0129], ["N", 0.9991, 0.3329, 0.0145], ["Ga", 0.1669, 0.6678, 0.0569], ["Ga", 0.3329, 0.9997, 0.0566], ["Ga", 0.1667, 0.1673, 0.0559], ["Ga", 0.333, 0.4992, 0.0567], ["Ga", 0.5012, 0.8342, 0.0572], ["Ga", 0.5001, 0.3329, 0.0566], ["Ga", 0.6672, 0.6663, 0.0554], ["Ga", 0.8329, 0.0001, 0.0572], ["Ga", 0.6672, 0.1673, 0.0568], ["Ga", 0.8322, 0.4998, 0.0558], ["Ga", 0.9992, 0.8325, 0.0559], ["Ga", 0.0, 0.333, 0.0567], ["N", 0.0, 0.5, 0.0706], ["N", 0.1667, 0.8333, 0.0706], ["N", 0.0, 0.0, 0.0706], ["N", 0.1667, 0.3333, 0.0706], ["N", 0.3333, 0.6667, 0.0706], ["N", 0.3333, 0.1667, 0.0706], ["N", 0.5, 0.5, 0.0706], ["N", 0.6667, 0.8333, 0.0706], ["N", 0.5, 0.0, 0.0706], ["N", 0.6667, 0.3333, 0.0706], ["N", 0.8333, 0.6667, 0.0706], ["N", 0.8333, 0.1667, 0.0706], ["Ga", 0.0, 0.5, 0.1132], ["Ga", 0.1667, 0.8333, 0.1132], ["Ga", 0.0, 0.0, 0.1132], ["Ga", 0.1667, 0.3333, 0.1132], ["Ga", 0.3333, 0.6667, 0.1132], ["Ga", 0.3333, 0.1667, 0.1132], ["Ga", 0.5, 0.5, 0.1132], ["Ga", 0.6667, 0.8333, 0.1132], ["Ga", 0.5, 0.0, 0.1132], ["Ga", 0.6667, 0.3333, 0.1132], ["Ga", 0.8333, 0.6667, 0.1132], ["Ga", 0.8333, 0.1667, 0.1132], ["N", 0.1667, 0.6667, 0.1272], ["N", 0.3333, 1.0, 0.1272], ["N", 0.1667, 0.1667, 0.1272], ["N", 0.3333, 0.5, 0.1272], ["N", 0.5, 0.8333, 0.1272], ["N", 0.5, 0.3333, 0.1272], ["N", 0.6667, 0.6667, 0.1272], ["N", 0.8333, 1.0, 0.1272], ["N", 0.6667, 0.1667, 0.1272], ["N", 0.8333, 0.5, 0.1272], ["N", 0.0, 0.8333, 0.1272], ["N", 1.0, 0.3333, 0.1272], ["Ga", 0.1667, 0.6667, 0.1698], ["Ga", 0.3333, 1.0, 0.1698], ["Ga", 0.1667, 0.1667, 0.1698], ["Ga", 0.3333, 0.5, 0.1698], ["Ga", 0.5, 0.8333, 0.1698], ["Ga", 0.5, 0.3333, 0.1698], ["Ga", 0.6667, 0.6667, 0.1698], ["Ga", 0.8333, 1.0, 0.1698], ["Ga", 0.6667, 0.1667, 0.1698], ["Ga", 0.8333, 0.5, 0.1698], ["Ga", 0.0, 0.8333, 0.1698], ["Ga", 1.0, 0.3333, 0.1698], ["N", 0.0, 0.5, 0.1838], ["N", 0.1667, 0.8333, 0.1838], ["N", 0.0, 0.0, 0.1838], ["N", 0.1667, 0.3333, 0.1838], ["N", 0.3333, 0.6667, 0.1838], ["N", 0.3333, 0.1667, 0.1838], ["N", 0.5, 0.5, 0.1838], ["N", 0.6667, 0.8333, 0.1838], ["N", 0.5, 0.0, 0.1838], ["N", 0.6667, 0.3333, 0.1838], ["N", 0.8333, 0.6667, 0.1838], ["N", 0.8333, 0.1667, 0.1838], ["Ga", 0.0, 0.5, 0.2265], ["Ga", 0.1667, 0.8333, 0.2265], ["Ga", 0.0, 0.0, 0.2265], ["Ga", 0.1667, 0.3333, 0.2265], ["Ga", 0.3333, 0.6667, 0.2265], ["Ga", 0.3333, 0.1667, 0.2265], ["Ga", 0.5, 0.5, 0.2265], ["Ga", 0.6667, 0.8333, 0.2265], ["Ga", 0.5, 0.0, 0.2265], ["Ga", 0.6667, 0.3333, 0.2265], ["Ga", 0.8333, 0.6667, 0.2265], ["Ga", 0.8333, 0.1667, 0.2265], ["N", 0.1667, 0.6667, 0.2404], ["N", 0.3333, 1.0, 0.2404], ["N", 0.1667, 0.1667, 0.2404], ["N", 0.3333, 0.5, 0.2404], ["N", 0.5, 0.8333, 0.2404], ["N", 0.5, 0.3333, 0.2404], ["N", 0.6667, 0.6667, 0.2404], ["N", 0.8333, 1.0, 0.2404], ["N", 0.6667, 0.1667, 0.2404], ["N", 0.8333, 0.5, 0.2404], ["N", 0.0, 0.8333, 0.2404], ["N", 1.0, 0.3333, 0.2404], ["H", 0.3333, 1.0, 0.2626], ["H", 0.1667, 0.1667, 0.2626], ["H", 0.3333, 0.5, 0.2626], ["H", 0.5, 0.8333, 0.2626], ["H", 0.6667, 0.6667, 0.2626], ["H", 0.6667, 0.1667, 0.2626], ["H", 0.8333, 0.5, 0.2626], ["H", 0.0, 0.8333, 0.2626], ["H", 1.0, 0.3333, 0.2626], ["O", 0.408, 0.352, 0.9072], ["Ti", 0.5125, 0.7543, 0.9332], ["O", 0.6971, 0.3238, 0.743], ["O", 0.9673, 0.2246, 0.7452], ["O", 0.7101, 0.3523, 0.6544], ["O", 0.1375, 0.0748, 0.746], ["O", 0.6083, 0.6114, 0.7466], ["O", 0.4476, 0.4392, 0.9622], ["O", 0.4123, 0.6259, 0.819], ["O", 0.5164, 0.1111, 0.8039], ["O", 0.8423, 0.5942, 0.8322], ["O", 0.9588, 0.6763, 0.9047], ["Ti", 0.5698, 0.0023, 0.8745], ["Ti", 0.2047, 0.5312, 0.9427], ["O", 0.6762, 0.8667, 0.9584], ["O", 0.2867, 0.0691, 0.8149], ["O", 0.8309, 0.1438, 0.9617], ["O", 0.158, 0.6253, 0.9162], ["Si", 0.0807, 0.1647, 0.6695], ["Ti", 0.991, 0.0808, 0.7624], ["O", 0.6003, 0.6357, 0.9261], ["Ti", 0.1805, 0.5226, 0.7484], ["O", 0.847, 0.9106, 0.7523], ["Ti", 0.84, 0.5062, 0.7409], ["O", 0.4983, 0.9942, 0.9615], ["O", 0.9571, 0.1504, 0.6908], ["Ti", 0.1266, 0.082, 0.8365], ["Ti", 0.4687, 0.4947, 0.7243], ["Si", 0.7214, 0.2255, 0.6729], ["O", 0.7654, 0.8483, 0.8075], ["Ti", 0.8086, 0.0036, 0.8265], ["O", 0.1461, 0.6155, 0.8432], ["Si", 0.1737, 0.0405, 0.7141], ["O", 0.3148, 0.839, 0.8029], ["O", 0.1692, 0.8628, 0.6535], ["O", 0.3212, 0.0417, 0.7101], ["O", 0.57, 0.8247, 0.7631], ["O", 0.0374, 0.5289, 0.9625], ["O", 0.4985, 0.844, 0.6986], ["Ti", 0.4423, 0.2421, 0.7952], ["O", 0.8536, 0.6515, 0.9556], ["O", 0.8415, 0.0174, 0.9129], ["O", 0.6854, 0.1845, 0.8524], ["O", 0.5174, 0.8613, 0.9056], ["Si", 0.4908, 0.7328, 0.6742], ["O", 0.3497, 0.0258, 0.9134], ["O", 0.6894, 0.4594, 0.9061], ["O", 0.3696, 0.1563, 0.6484], ["O", 0.4156, 0.9635, 0.853], ["O", 0.0478, 0.8861, 0.704], ["Ti", 0.719, 0.2298, 0.8145], ["Si", 0.4091, 0.3327, 0.8719], ["O", 0.8722, 0.4187, 0.8763], ["Ti", 0.2661, 0.658, 0.8139], ["O", 0.3364, 0.658, 0.6551], ["O", 0.454, 0.9553, 0.6476], ["Si", 0.3766, 0.9859, 0.8199], ["Ti", 0.953, 0.5224, 0.845], ["O", 0.576, 0.5035, 0.6485], ["O", 0.1707, 0.5253, 0.7875], ["O", 0.1936, 0.1642, 0.6921], ["Ti", 0.1536, 0.5445, 0.6749], ["Ti", 0.3694, 0.0241, 0.6689], ["O", 0.6622, 0.9405, 0.8535], ["Ti", 0.2117, 0.0065, 0.9343], ["O", 0.8339, 0.2904, 0.6996], ["Ti", 0.939, 0.9606, 0.8872], ["O", 0.291, 0.7067, 0.7417], ["Si", 0.7395, 0.5394, 0.8044], ["Si", 0.9606, 0.2682, 0.7117], ["O", 0.9525, 0.0772, 0.8545], ["Ti", 0.6829, 0.3178, 0.884], ["Ti", 0.5088, 0.1327, 0.9408], ["O", 0.7659, 0.1469, 0.6501], ["O", 0.6159, 0.7924, 0.6514], ["O", 0.5548, 0.3996, 0.7042], ["O", 0.9535, 0.984, 0.9618], ["O", 0.5115, 0.0356, 0.7446], ["O", 0.568, 0.1483, 0.6889], ["O", 0.0222, 0.0858, 0.8009], ["O", 0.8609, 0.6647, 0.653], ["O", 0.3605, 0.5552, 0.9195], ["O", 0.1519, 0.8381, 0.9577], ["Ti", 0.6857, 0.4941, 0.6748], ["O", 0.358, 0.6867, 0.9623], ["O", 0.0224, 0.4889, 0.6492], ["Ti", 0.4663, 0.8561, 0.7374], ["O", 0.3357, 0.1374, 0.9604], ["O", 0.0149, 0.0284, 0.6494], ["O", 0.5214, 0.2845, 0.8637], ["O", 0.6248, 0.2877, 0.9607], ["O", 0.1064, 0.4189, 0.7063], ["O", 0.7746, 0.1119, 0.8014], ["Ti", 0.7845, 0.6422, 0.9163], ["Ti", 0.0145, 0.7434, 0.6802], ["O", 0.6235, 0.5913, 0.8068], ["O", 0.8461, 0.586, 0.7041], ["O", 0.81, 0.7801, 0.8899], ["O", 0.1594, 0.3684, 0.9599], ["O", 0.2548, 0.2257, 0.8601], ["O", 0.1265, 0.6722, 0.6923], ["O", 0.1526, 0.3136, 0.6519], ["O", 0.9957, 0.5051, 0.745], ["O", 0.0646, 0.9315, 0.8553], ["O", 0.8201, 0.598, 0.7737], ["Si", 0.4542, 0.482, 0.929], ["O", 0.4297, 0.2399, 0.7569], ["Ti", 0.0434, 0.6664, 0.9368], ["Ti", 0.5284, 0.1925, 0.7293], ["Ti", 0.6968, 0.7725, 0.7709], ["O", 0.4729, 0.6013, 0.6936], ["O", 0.0887, 0.0182, 0.9108], ["O", 0.3073, 0.4568, 0.7427], ["O", 0.8908, 0.3887, 0.8176], ["Si", 0.4689, 0.5187, 0.8228], ["O", 0.6218, 0.1551, 0.9058], ["Si", 0.8345, 0.0127, 0.9477], ["O", 0.4699, 0.4878, 0.8572], ["O", 0.3875, 0.3664, 0.8064], ["O", 0.6431, 0.3668, 0.8035]]}, "definitions": "The barrier for holes is the channel's valence edge less the insulator's, and that for electrons is the insulator's conduction edge less the channel's. By our own rule, the glass's valence edge passes over one filled level for every 20 anions, which in oxides usually puts it 0.2 to 0.7 eV under the highest, and with nitrogen can put it further. Its conduction edge passes over up to as many empty levels that are spread over fewer than ten atoms.", "run_times": ["r²SCAN and HSE06 on the channel's crystal (4 atoms): 11 s on 16 vCPUs (Intel Xeon).", "melt, quench and vibrations of the glass with PET-MAD, 6 runs (108 atoms): 1,566 to 6,342 s each on 4 vCPUs (AMD EPYC, Intel Xeon).", "r²SCAN relaxation of the glass in the DFT code, 6 runs (108 atoms): 240 to 844 s each on 16 vCPUs (AMD EPYC, Intel Xeon).", "levels of the glass in the DFT code, once with HSE06 and twice with dielectric-dependent PBE0, 6 runs (108 atoms): 323 to 597 s each on 16 vCPUs (AMD EPYC, Intel Xeon).", "melt and quench of the insulator on the channel with PET-MAD, 10 runs (288 atoms): 928 to 2,780 s each on 16 vCPUs (AMD EPYC, Intel Xeon).", "r²SCAN relaxation of the stack in the DFT code, 10 runs (378 atoms): 370 to 605 s each on 16 vCPUs (AMD EPYC, Intel Xeon)."]}